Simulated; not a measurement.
{"series": "IrCp(CO)2* → Ir(cyclo[CCHCHCHCH])(CO)2* + H* (Cp is cyclopentadienyl, C5H5), on the clean faces of conductors", "what_changes": "the face", "about": "These values are gathered from the members' own records, and the series may have further members that aren't given here. A pair of members is compared in the methods that have both. The methods disagree on it if two put it in opposite orders, each by more than any stated margin, and it's otherwise too close to tell if one is within that margin. Signs are counted likewise. A percentage is null where the mean size is within the margin. Agreement between methods doesn't show that they're right.", "quantities": [{"quantity": "the reaction's energy, in eV", "methods_and_checks": ["Plane-wave PAW DFT. rev-vdW-DF2 made the structures and vibrations, from starts that learned potentials proposed, and r²SCAN+rVV10, optB88-vdW and RPBE are single points on those structures. optB88-vdW is close kin to rev-vdW-DF2, so their agreement shows little, and RPBE has no dispersion, so it binds large fragments too weakly. A star marks what is adsorbed. Each fragment is alone in its cell on a clean face, where a film that grows is crowded and rough. Energies are electronic, with no zero-point energy unless they say so. Against 9 binding energies of H, O and small molecules on Ru, Rh and Ir, derived from measurements, the mean absolute error was 0.33 eV (29% of the mean size) in rev-vdW-DF2, 0.49 (43%) in r²SCAN+rVV10, 0.33 (29%) in optB88-vdW and 0.29 (25%) in RPBE. In rev-vdW-DF2, all of them were too strong. RPBE's error is mostly that of NH₃ and two alkanes, which it binds too weakly or not at all. In rev-vdW-DF2, 7 differences between them of over 0.2 eV (0.61 on average) were 25% off, and 100% had the right sign. So rev-vdW-DF2 missed our pass mark (0.2 eV and 25%, with differences under 50% off and 85% right in sign). Trends between faces are barely tested. No measured case had a halogen, a precursor or a large ligand, or was on Mo or a compound. In all 26 whole reactions that were checked against tabulated enthalpies (of metal halides, carbonyls and RuO₄), all four methods put the way from the gaseous precursor to the film too far uphill, by a mean 1.6 to 1.9 eV a molecule (47% to 57% of the mean size). Their spread doesn't show this error, and how it's shared among the steps is unknown."], "members": [{"member": "Ir(100)", "note": "IrCp(CO)2* has a ring that lies on the slab, and holds its Ir by only one carbon, so it's well on the way to splitting. Ir(cyclo[CCHCHCHCH])(CO)2* has a ring that lies on the slab, and holds its Ir by only one carbon, so it's well on the way to splitting.", "rev-vdW-DF2": -0.59, "r²SCAN+rVV10": -0.71, "optB88-vdW": -0.55, "RPBE": -0.56}, {"member": "Ir(111)", "note": "IrCp(CO)2* has a ring that lies on the slab, and holds its Ir by only one carbon, so it's well on the way to splitting. Ir(cyclo[CCHCHCHCH])(CO)2* has a ring that lies on the slab, and holds its Ir by only one carbon, so it's well on the way to splitting.", "rev-vdW-DF2": -0.34, "r²SCAN+rVV10": -0.44, "optB88-vdW": -0.29, "RPBE": -0.31}, {"member": "Ir(211)", "note": "IrCp(CO)2* has a ring that lies on the slab, and holds its Ir by only one carbon, so it's well on the way to splitting. IrCp(CO)2* has a pose 0.35 eV lower in rev-vdW-DF2 that counts as broken, though its Ir–C distance is only 2.79 Å, so its energy depends on where a bond is taken to end. Ir(cyclo[CCHCHCHCH])(CO)2* has a ring that lies on the slab, and holds its Ir by only one carbon, so it's well on the way to splitting.", "rev-vdW-DF2": -0.75, "r²SCAN+rVV10": -0.89, "optB88-vdW": -0.65, "RPBE": -0.81}, {"member": "IrAl(110)", "note": "Ir(cyclo[CCHCHCHCH])(CO)2* has a ring that lies on the slab, and holds its Ir by only one carbon, so it's well on the way to splitting.", "rev-vdW-DF2": -0.27, "r²SCAN+rVV10": -0.24, "optB88-vdW": -0.22, "RPBE": -0.03}, {"member": "IrSi(011)", "note": "IrCp(CO)2* has a ring that lies on the slab, and holds its Ir by only one carbon, so it's well on the way to splitting. Ir(cyclo[CCHCHCHCH])(CO)2* has a ring that lies on the slab, and holds its Ir by only one carbon, so it's well on the way to splitting.", "rev-vdW-DF2": -0.31, "r²SCAN+rVV10": -0.27, "optB88-vdW": -0.41, "RPBE": -0.57}], "agreement": {"margin": 0.05, "all methods but RPBE": {"on_each_member's_sign": {"agree": 5, "disagree": 0}, "on_each_pair's_order": {"agree": 8, "disagree": 1, "too_close_to_tell": 1}}, "all methods": {"on_each_member's_sign": {"agree": 4, "disagree": 0, "too_close_to_tell": 1}, "on_each_pair's_order": {"agree": 7, "disagree": 1, "too_close_to_tell": 2}}, "r²SCAN+rVV10 against rev-vdW-DF2": {"on_each_member's_sign": {"agree": 5, "disagree": 0}, "on_each_pair's_order": {"agree": 8, "disagree": 0, "too_close_to_tell": 2}, "mean_difference": -0.058, "mean_absolute_difference_as_percent_of_the_mean_size": 19.0, "mean_absolute_difference_in_changes_between_members_as_percent_of_their_mean_size": 41.1}, "optB88-vdW against rev-vdW-DF2": {"on_each_member's_sign": {"agree": 5, "disagree": 0}, "on_each_pair's_order": {"agree": 8, "disagree": 0, "too_close_to_tell": 2}, "mean_difference": 0.028, "mean_absolute_difference_as_percent_of_the_mean_size": 15.0, "mean_absolute_difference_in_changes_between_members_as_percent_of_their_mean_size": 33.1}, "RPBE against rev-vdW-DF2": {"on_each_member's_sign": {"agree": 4, "disagree": 0, "too_close_to_tell": 1}, "on_each_pair's_order": {"agree": 7, "disagree": 0, "too_close_to_tell": 3}, "mean_difference": -0.004, "mean_absolute_difference_as_percent_of_the_mean_size": 27.4, "mean_absolute_difference_in_changes_between_members_as_percent_of_their_mean_size": 87.9}}}, {"quantity": "the barrier, as the rise from the reactants to the highest of them, the top and the products, in eV", "methods_and_checks": ["Plane-wave PAW DFT. rev-vdW-DF2 made the structures and vibrations, from starts that learned potentials proposed, and r²SCAN+rVV10, optB88-vdW and RPBE are single points on those structures. optB88-vdW is close kin to rev-vdW-DF2, so their agreement shows little, and RPBE has no dispersion, so it binds large fragments too weakly. A star marks what is adsorbed. Each fragment is alone in its cell on a clean face, where a film that grows is crowded and rough. Energies are electronic, with no zero-point energy unless they say so. Against 15 barriers of small molecules on Ru, Rh, Ir and NiAl, derived from measurements (three are those of functionals that match molecular beams, one of them RPBE), the mean absolute error was 0.41 eV (46% of the mean size) in rev-vdW-DF2, 0.50 (55%) in r²SCAN+rVV10, 0.35 (39%) in optB88-vdW and 0.16 (18%) in RPBE. On average rev-vdW-DF2 put the 7 from the gas 0.56 eV (77%) too low, the 5 splittings on the surface 0.29 eV (31%) too low and the 3 recombinations 0.28 eV (22%) too high. In rev-vdW-DF2, 29 differences between them of over 0.2 eV (0.87 on average) were 58% off, and 86% had the right sign. So rev-vdW-DF2 missed our pass mark (0.2 eV and 25%, with differences under 50% off and 85% right in sign). RPBE met it. Trends between faces are barely tested. No measured case had a halogen, a precursor or a large ligand, or was on Mo or a silicide. In all 26 whole reactions that were checked against tabulated enthalpies (of metal halides, carbonyls and RuO₄), all four methods put the way from the gaseous precursor to the film too far uphill, by a mean 1.6 to 1.9 eV a molecule (47% to 57% of the mean size). Their spread doesn't show this error, and how it's shared among the steps is unknown."], "members": [{"member": "Ir(100)", "note": "IrCp(CO)2* has a ring that lies on the slab, and holds its Ir by only one carbon, so it's well on the way to splitting. Ir(cyclo[CCHCHCHCH])(CO)2* has a ring that lies on the slab, and holds its Ir by only one carbon, so it's well on the way to splitting. On PET-MAD the molecule broke as it landed in 70 of 112 tries, so it probably also has a faster way to split than this one.", "rev-vdW-DF2": 0.69, "r²SCAN+rVV10": 0.6, "optB88-vdW": 0.77, "RPBE": 0.7}, {"member": "Ir(111)", "note": "IrCp(CO)2* has a ring that lies on the slab, and holds its Ir by only one carbon, so it's well on the way to splitting. Ir(cyclo[CCHCHCHCH])(CO)2* has a ring that lies on the slab, and holds its Ir by only one carbon, so it's well on the way to splitting.", "rev-vdW-DF2": 0.69, "r²SCAN+rVV10": 0.62, "optB88-vdW": 0.8, "RPBE": 0.69}, {"member": "Ir(211)", "note": "IrCp(CO)2* has a ring that lies on the slab, and holds its Ir by only one carbon, so it's well on the way to splitting. IrCp(CO)2* has a pose 0.35 eV lower in rev-vdW-DF2 that counts as broken, though its Ir–C distance is only 2.79 Å, so its energy depends on where a bond is taken to end. Ir(cyclo[CCHCHCHCH])(CO)2* has a ring that lies on the slab, and holds its Ir by only one carbon, so it's well on the way to splitting. On PET-MAD the molecule broke as it landed in 21 of 112 tries, so it probably also has a faster way to split than this one.", "rev-vdW-DF2": 0.72, "r²SCAN+rVV10": 0.69, "optB88-vdW": 0.69, "RPBE": 0.62}, {"member": "IrAl(110)", "note": "Ir(cyclo[CCHCHCHCH])(CO)2* has a ring that lies on the slab, and holds its Ir by only one carbon, so it's well on the way to splitting.", "rev-vdW-DF2": 0.68, "r²SCAN+rVV10": 0.62, "optB88-vdW": 0.8, "RPBE": 0.9}, {"member": "IrSi(011)", "note": "IrCp(CO)2* has a ring that lies on the slab, and holds its Ir by only one carbon, so it's well on the way to splitting. Ir(cyclo[CCHCHCHCH])(CO)2* has a ring that lies on the slab, and holds its Ir by only one carbon, so it's well on the way to splitting.", "rev-vdW-DF2": 1.12, "r²SCAN+rVV10": 1.37, "optB88-vdW": 0.84, "RPBE": 0.52}], "agreement": {"margin": 0.05, "all methods but RPBE": {"on_each_member's_sign": {"agree": 5, "disagree": 0}, "on_each_pair's_order": {"agree": 2, "disagree": 3, "too_close_to_tell": 5}}, "all methods": {"on_each_member's_sign": {"agree": 5, "disagree": 0}, "on_each_pair's_order": {"agree": 0, "disagree": 7, "too_close_to_tell": 3}}, "r²SCAN+rVV10 against rev-vdW-DF2": {"on_each_member's_sign": {"agree": 5, "disagree": 0}, "on_each_pair's_order": {"agree": 4, "disagree": 0, "too_close_to_tell": 6}, "mean_difference": 0.0, "mean_absolute_difference_as_percent_of_the_mean_size": 12.8, "mean_absolute_difference_in_changes_between_members_as_percent_of_their_mean_size": 79.1}, "optB88-vdW against rev-vdW-DF2": {"on_each_member's_sign": {"agree": 5, "disagree": 0}, "on_each_pair's_order": {"agree": 2, "disagree": 0, "too_close_to_tell": 8}, "mean_difference": 0.0, "mean_absolute_difference_as_percent_of_the_mean_size": 15.9, "mean_absolute_difference_in_changes_between_members_as_percent_of_their_mean_size": 103.3}, "RPBE against rev-vdW-DF2": {"on_each_member's_sign": {"agree": 5, "disagree": 0}, "on_each_pair's_order": {"agree": 0, "disagree": 4, "too_close_to_tell": 6}, "mean_difference": -0.094, "mean_absolute_difference_as_percent_of_the_mean_size": 23.8, "mean_absolute_difference_in_changes_between_members_as_percent_of_their_mean_size": 192.3}}}]}